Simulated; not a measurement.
{"material": "amorphous SiO₂/largely crystalline HfO₂ with an oxide layer of 50% Dy and 50% Po", "family": "dipole layers between amorphous silica and largely crystalline hafnia", "design": {"dopant": "Dy", "codopant": "Po", "share": 50}, "added_cations_1e14_per_cm2": {"Dy": 3.63, "Po": 3.63}, "method": "Learned potentials made this structure. NEP89 quenched the two films, and PET-MAD relaxed them, and then, with every mass set to 25 u, melted the middle of the stack at 5000 K, held it at 3200 K for 4.5 ps, cooled it to 1400 K in 9 ps and then to 100 K, and relaxed it. r²SCAN in our DFT code at 500 eV (PAW, Γ point, dipole correction) then relaxed it for up to 12 steps, towards 0.12 eV/Å. Atoms tagged 0 stayed where the potentials put them, and those tagged 2 moved as one body. The undoped stacks' and crystalline oxides' values were calculated beforehand in our DFT code, with the same PAW files. A threshold shift is the vacuum step of a blank, which is the same stack with a layer of HfO₂, less this stack's. The learned potential is poor for open 4f shells, so it melted Y in place of Dy, and only the DFT relaxation tells the two apart. There Dy is trivalent, with its 4f electrons held in the core, so their levels are left out of the gap.", "check_against_measurements": "This method missed its check: for six elements, differences between mean shifts were 0.32 V off, where 0.25 was allowed and predicting no change gives 0.44. That supports a large change's direction, and not its size. The other quantities are unchecked. Measured with Dy alone, in other stacks: about −0.25 V from a 1 nm cap, of which an unknown share reached the interface (Van Elshocht et al., Journal of Vacuum Science and Technology B 27, 209, 2009). No measured shift was compared for Po.", "limits": "There is no silicon channel, gate metal or fixed charge, and the layer was put at the interface by hand. The potentials have no explicit long-range electrostatics. PET-MAD's energies favour large dipoles more than r²SCAN's do, so it probably exaggerates differences between layers. The slab's free faces can set its gap. The melt's height is fixed by an assumed volume for each oxide, which the added thickness mostly repeats.", "note": "This is one small glass. Its step scatters from glass to glass by 0.6 to 1.2 V, depending on the layer, so only the mean of many is a prediction. A state's shares are as our DFT code divides it among the atoms, and another division would give other shares.", "caution": "Some of these results are doubtful; see the notes after them.", "zero_of_the_shifts": "The blank only adds HfO₂ to HfO₂, which should shift nothing, yet its vacuum step lies 0.26 ± 0.05 V from that of the stack with no layer, for an unknown cause. So the zero of these shifts is unsure by about that much, and those from the blank were mostly more negative than the measured ones.", "threshold_shift_of_all_cells_V": {"mean": -0.681, "standard_error": 0.073, "cells": 126, "mean_from_the_stack_with_no_layer": -0.402}, "r2SCAN": {"vacuum_step_hafnia_less_silica_eV": -1.185, "slab_gap_eV": 3.872, "highest_filled_state_shares": {"O": 0.93, "Si": 0.02, "Hf": 0.01, "Po": 0.03, "Dy": 0.01}, "lowest_empty_state_shares": {"O": 0.47, "Si": 0.02, "Hf": 0.12, "Po": 0.37, "Dy": 0.01}, "threshold_shift_V": 0.083, "largest_force_left_eV_per_angstrom": 0.278, "dopants": {"Dy": {"effective_coordination_number": 5.46, "oxygen_bond_angstrom": 2.275, "share_of_its_oxygens_on_Si": 0.39, "share_of_its_oxygens_on_Hf": 0.72}, "Po": {"effective_coordination_number": 3.96, "oxygen_bond_angstrom": 2.096, "share_of_its_oxygens_on_Si": 0.5, "share_of_its_oxygens_on_Hf": 0.44}}, "Si_O_Si_bridges": 39, "oxygens_on_one_Si": 18, "O_O_bonds": 0}, "structure_from_the_learned_potentials": {"cell_angstrom": [10.5, 10.5, 29.0], "elements": "O Si O Si O O Si Si O Si O Si O O O O Si O O O O Si Si O O O Si O O O O O Si O O O O Si O O O O Si O O Si Si Si O O O Si O O Si O O O O O O Si Si O O O O O Si Si Si Si O O O O O Hf O Hf O Hf O O O O Hf O O O Hf O O O Hf Hf O O O O O Hf O O O Hf O O O O O Hf Hf Hf Hf Hf Hf O O Hf O O O O Hf Hf O Hf O O Hf O Hf O O O O Hf Hf Hf O O O O O O O Po O Po Dy O Dy Po O O O Dy O O O Po O O Dy O", "tags": "1100011110000011101010000110011010101000100101000000110010011111111111001212111211112212122112111112212212221221121221222122121222221111221212111111111111111111111111", "positions_angstrom": [[3.784, 2.886, 17.765], [6.592, 1.129, 10.426], [5.775, 4.204, 5.371], [0.482, 7.724, 6.014], [7.397, 4.171, 7.381], [2.88, 3.672, 9.758], [8.787, 6.913, 13.426], [5.005, 8.866, 14.94], [6.836, 2.5, 9.479], [7.151, 4.893, 5.934], [1.87, 5.605, 8.25], [2.647, 4.184, 8.26], [4.549, 8.046, 6.272], [10.038, 4.964, 7.246], [9.804, 1.193, 9.578], [0.936, 7.375, 12.202], [5.922, 7.0, 9.73], [0.224, 9.252, 5.47], [7.404, 7.785, 9.686], [6.677, 8.81, 7.385], [5.305, 1.394, 11.416], [1.114, 0.074, 5.922], [10.056, 5.0, 5.614], [2.691, 8.866, 8.175], [0.391, 0.531, 7.291], [3.987, 4.068, 12.197], [2.626, 3.628, 11.37], [0.072, 7.45, 7.59], [1.223, 1.496, 5.141], [10.461, 6.053, 9.873], [8.767, 8.501, 13.026], [8.544, 4.627, 5.11], [3.142, 8.454, 9.731], [0.797, 4.043, 5.134], [1.38, 0.604, 16.158], [3.434, 2.932, 5.426], [6.714, 10.328, 9.475], [5.918, 7.465, 6.903], [4.088, 4.281, 7.524], [10.306, 6.548, 5.132], [6.163, 5.806, 10.761], [8.363, 1.619, 7.476], [0.286, 5.98, 8.27], [9.544, 3.053, 11.441], [2.669, 10.062, 5.976], [9.406, 1.478, 11.124], [9.507, 0.617, 8.098], [7.537, 9.067, 8.731], [5.611, 6.534, 8.196], [2.092, 7.518, 5.962], [8.942, 9.605, 8.203], [4.738, 3.371, 6.328], [7.842, 1.102, 11.427], [10.141, 0.292, 11.99], [7.131, 2.637, 7.865], [1.788, 3.089, 7.388], [1.615, 4.92, 11.641], [5.706, 2.26, 7.098], [6.842, 6.506, 5.966], [8.827, 0.431, 14.179], [2.234, 2.17, 11.853], [9.613, 9.911, 13.243], [0.946, 7.802, 13.752], [2.384, 7.083, 10.193], [4.178, 9.602, 16.172], [4.729, 8.072, 10.0], [9.387, 2.095, 16.429], [2.761, 9.668, 10.663], [0.459, 1.796, 16.786], [1.203, 6.333, 10.975], [1.808, 2.898, 5.75], [3.081, 8.616, 6.61], [8.923, 9.728, 16.69], [1.938, 9.024, 23.886], [2.247, 7.662, 14.653], [5.438, 9.022, 23.882], [5.493, 5.361, 20.126], [8.657, 3.996, 17.787], [0.447, 1.58, 18.388], [3.689, 2.625, 23.448], [8.654, 7.67, 18.642], [3.864, 6.667, 19.744], [7.586, 6.342, 14.303], [5.52, 2.605, 19.66], [3.691, 4.094, 22.057], [7.19, 4.093, 22.066], [2.145, 4.118, 18.466], [1.947, 6.581, 23.83], [3.573, 0.316, 18.178], [0.188, 4.097, 22.069], [7.188, 2.62, 23.453], [4.902, 7.224, 15.19], [5.303, 0.105, 20.222], [8.938, 6.58, 23.837], [5.057, 9.385, 18.492], [0.251, 0.124, 19.651], [3.832, 5.319, 18.178], [9.092, 4.683, 15.799], [2.096, 0.19, 20.338], [1.942, 3.773, 23.878], [7.192, 1.368, 21.866], [7.204, 4.325, 14.853], [3.697, 6.623, 21.872], [0.181, 1.371, 21.871], [7.063, 4.062, 12.626], [5.441, 5.212, 22.354], [0.186, 9.343, 22.072], [7.191, 6.621, 21.875], [4.473, 9.343, 13.523], [3.687, 9.342, 22.065], [8.936, 3.772, 23.886], [5.474, 4.081, 18.331], [3.664, 1.548, 19.748], [3.69, 7.874, 23.459], [5.324, 2.786, 13.047], [0.188, 7.876, 23.466], [8.938, 5.213, 22.362], [6.597, 0.229, 18.013], [5.44, 1.329, 23.818], [7.188, 7.873, 23.462], [3.687, 1.368, 21.866], [6.283, 7.887, 17.706], [7.19, 9.34, 22.068], [5.44, 6.578, 23.832], [0.569, 5.281, 15.92], [0.187, 2.625, 23.456], [2.001, 5.699, 19.982], [5.439, 10.456, 22.349], [0.19, 6.623, 21.88], [8.936, 9.024, 23.89], [1.937, 10.46, 22.355], [5.436, 3.771, 23.879], [7.177, 6.729, 19.718], [2.291, 2.988, 19.961], [7.198, 5.357, 18.205], [8.808, 0.049, 20.23], [1.937, 1.333, 23.823], [8.937, 10.46, 22.356], [7.128, 1.173, 19.719], [1.941, 5.213, 22.356], [10.232, 6.789, 14.373], [8.934, 1.33, 23.829], [0.625, 8.952, 18.736], [6.76, 3.52, 16.746], [1.325, 3.205, 16.528], [9.071, 5.992, 12.136], [3.38, 8.098, 18.455], [7.978, 7.914, 16.638], [6.631, 9.223, 15.271], [3.805, 5.991, 13.922], [3.467, 1.379, 16.166], [8.207, 2.671, 19.092], [1.976, 8.796, 16.936], [7.691, 0.723, 15.839], [8.86, 5.619, 20.253], [0.089, 4.725, 18.077], [6.886, 2.409, 14.347], [0.069, 6.77, 19.383], [2.336, 5.02, 14.947], [0.916, 6.836, 17.02], [5.468, 7.962, 20.005], [8.05, 4.639, 10.999], [4.116, 1.664, 14.101], [0.509, 9.352, 13.909], [3.336, 0.323, 12.283], [5.18, 4.514, 14.536]]}, "structure_after_r2SCAN": {"cell_angstrom": [10.5, 10.5, 29.0], "elements": "O Si O Si O O Si Si O Si O Si O O O O Si O O O O Si Si O O O Si O O O O O Si O O O O Si O O O O Si O O Si Si Si O O O Si O O Si O O O O O O Si Si O O O O O Si Si Si Si O O O O O Hf O Hf O Hf O O O O Hf O O O Hf O O O Hf Hf O O O O O Hf O O O Hf O O O O O Hf Hf Hf Hf Hf Hf O O Hf O O O O Hf Hf O Hf O O Hf O Hf O O O O Hf Hf Hf O O O O O O O Po O Po Dy O Dy Po O O O Dy O O O Po O O Dy O", "tags": "1100011110000011101010000110011010101000100101000000110010011111111111001212111211112212122112111112212212221221121221222122121222221111221212111111111111111111111111", "positions_angstrom": [[3.673, 2.948, 17.676], [6.59, 1.145, 10.414], [5.775, 4.204, 5.371], [0.482, 7.724, 6.014], [7.397, 4.171, 7.381], [2.857, 3.688, 9.762], [8.716, 6.942, 13.361], [4.955, 8.93, 14.882], [6.838, 2.516, 9.473], [7.151, 4.893, 5.934], [1.87, 5.605, 8.25], [2.647, 4.184, 8.26], [4.549, 8.046, 6.272], [10.038, 4.964, 7.246], [9.803, 1.21, 9.568], [0.874, 7.437, 12.165], [5.907, 7.011, 9.726], [0.224, 9.252, 5.47], [7.397, 7.788, 9.686], [6.677, 8.81, 7.385], [5.292, 1.431, 11.383], [1.114, 0.074, 5.922], [10.056, 5.0, 5.614], [2.691, 8.866, 8.175], [0.391, 0.531, 7.291], [3.959, 4.136, 12.171], [2.595, 3.678, 11.372], [0.072, 7.45, 7.59], [1.223, 1.496, 5.141], [10.448, 6.067, 9.865], [8.685, 8.515, 12.928], [8.544, 4.627, 5.11], [3.132, 8.47, 9.726], [0.797, 4.043, 5.134], [1.297, 0.695, 16.028], [3.434, 2.932, 5.426], [6.712, 10.337, 9.471], [5.918, 7.465, 6.903], [4.088, 4.281, 7.524], [10.306, 6.548, 5.132], [6.149, 5.813, 10.745], [8.363, 1.619, 7.476], [0.286, 5.98, 8.27], [9.522, 3.088, 11.406], [2.669, 10.062, 5.976], [9.402, 1.511, 11.111], [9.507, 0.617, 8.098], [7.537, 9.067, 8.731], [5.611, 6.534, 8.196], [2.092, 7.518, 5.962], [8.942, 9.605, 8.203], [4.738, 3.371, 6.328], [7.834, 1.129, 11.416], [10.119, 0.306, 11.968], [7.131, 2.637, 7.865], [1.788, 3.089, 7.388], [1.588, 4.972, 11.652], [5.706, 2.26, 7.098], [6.842, 6.506, 5.966], [8.634, 0.424, 14.074], [2.205, 2.226, 11.865], [9.502, 9.938, 13.194], [0.863, 7.86, 13.716], [2.378, 7.103, 10.199], [4.104, 9.699, 16.08], [4.721, 8.091, 9.984], [9.319, 2.146, 16.124], [2.754, 9.694, 10.644], [0.343, 1.881, 16.626], [1.176, 6.375, 10.966], [1.808, 2.898, 5.75], [3.081, 8.616, 6.61], [8.821, 9.888, 16.697], [1.795, 9.08, 23.738], [2.186, 7.776, 14.584], [5.296, 9.078, 23.734], [5.348, 5.452, 20.018], [8.536, 4.36, 18.044], [0.257, 1.669, 18.226], [3.546, 2.681, 23.3], [8.568, 7.735, 18.554], [3.714, 6.747, 19.61], [7.517, 6.4, 14.255], [5.383, 2.687, 19.593], [3.548, 4.15, 21.909], [7.048, 4.149, 21.918], [2.033, 4.182, 18.366], [1.804, 6.638, 23.682], [3.38, 0.382, 18.048], [0.045, 4.153, 21.921], [7.045, 2.676, 23.304], [4.82, 7.293, 15.18], [5.161, 0.173, 20.077], [8.795, 6.636, 23.689], [4.906, 9.499, 18.344], [0.094, 0.247, 19.524], [3.698, 5.396, 18.061], [8.941, 4.887, 15.956], [1.946, 0.281, 20.197], [1.799, 3.829, 23.73], [7.05, 1.424, 21.718], [7.13, 4.418, 14.946], [3.554, 6.679, 21.724], [0.038, 1.427, 21.723], [7.057, 4.076, 12.597], [5.298, 5.268, 22.206], [0.043, 9.399, 21.924], [7.049, 6.677, 21.727], [4.426, 9.357, 13.444], [3.544, 9.399, 21.917], [8.794, 3.828, 23.738], [5.335, 4.156, 18.258], [3.516, 1.613, 19.629], [3.547, 7.93, 23.31], [5.302, 2.884, 13.013], [0.045, 7.932, 23.317], [8.796, 5.269, 22.214], [6.404, 0.412, 17.865], [5.297, 1.385, 23.67], [7.046, 7.929, 23.314], [3.545, 1.424, 21.718], [6.252, 8.092, 17.661], [7.048, 9.396, 21.919], [5.297, 6.635, 23.683], [0.427, 5.4, 15.918], [0.044, 2.681, 23.308], [1.884, 5.772, 19.88], [5.297, 10.512, 22.201], [0.048, 6.68, 21.732], [8.794, 9.08, 23.742], [1.794, 10.516, 22.206], [5.293, 3.827, 23.73], [6.982, 6.913, 19.561], [2.14, 3.045, 19.851], [6.917, 5.575, 18.055], [8.647, 0.124, 20.086], [1.794, 1.389, 23.674], [8.794, 10.516, 22.207], [6.984, 1.282, 19.58], [1.799, 5.269, 22.208], [10.157, 6.82, 14.31], [8.792, 1.386, 23.681], [0.509, 9.071, 18.638], [6.677, 3.596, 16.781], [1.209, 3.291, 16.444], [9.028, 5.994, 12.1], [3.24, 8.182, 18.321], [7.92, 8.092, 16.559], [6.552, 9.291, 15.204], [3.718, 6.079, 13.959], [3.36, 1.467, 16.074], [8.113, 2.758, 18.987], [1.854, 8.952, 16.827], [7.63, 0.882, 15.766], [8.702, 5.558, 19.916], [0.059, 4.888, 18.025], [6.834, 2.525, 14.374], [0.014, 6.931, 19.251], [2.277, 5.17, 15.035], [0.719, 7.027, 16.92], [5.299, 8.057, 19.883], [8.019, 4.657, 10.984], [4.141, 1.708, 14.05], [0.351, 9.374, 13.944], [3.354, 0.38, 12.232], [5.125, 4.599, 14.515]]}, "notes_on_the_results": {"known_limit": "Where our DFT code holds a lanthanide's 4f shell in the core, it uses pslibrary's PAW files with an added f projector. That projector was set by agreement with VASP, so a repeat in VASP isn't wholly independent. "}, "run_times": ["melt and quench of 2 cells with the learned potential PET-MAD, 64 runs (166 atoms): 2,064 to 7,037 s each on 4 vCPUs (AMD EPYC, Intel Xeon).", "r²SCAN relaxation in our DFT code, 128 runs (166 atoms): 518 to 2,985 s each on 16 vCPUs (AMD EPYC, Intel Xeon).", "HSE06 single point in our DFT code, 4 runs (166 atoms): 875 to 1,582 s each on 16 vCPUs (AMD EPYC, Intel Xeon)."]}